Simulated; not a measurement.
{"formula": "CdCr2S4", "space_group": "Fd-3m", "property": "sound speeds, the Debye temperature, and rough estimates of the thermal conductivity", "method": {"name": "Christoffel's equation for sound, starting from the crystal as relaxed in PBE+U (U = 2.8 eV on Cr)", "program": "dft", "run_in": "PBE+U", "by_quantity": ["Debye temperature, longitudinal speed of sound, transverse speed of sound: PBE+U, from the elastic constants"], "in_general": "The elastic constants, from strained cells in the ground state's own method, give the speeds and the Debye temperature. Cahill's model gives the conductivity of a glass, and Slack's formula a rough one for the crystal, with no scattering calculated and the anharmonicity guessed from Poisson's ratio. In our test on 51 measured crystals, with r²SCAN's elastic constants, Slack's was typically off by a factor of 2.6, either way. The ground state's own program gives the stresses. Our own scripts fit the elastic constants to them, and apply the published formulas."}, "structure": {"origin_choice": 2, "cell": {"a": 10.388}, "sites": [["Cd", "8a", 0.125, 0.125, 0.125], ["Cr", "16d", 0.5, 0.5, 0.5], ["S", "32e", 0.2654, 0.2654, 0.2654]], "relaxed_in": "PBE+U (U = 2.8 eV on Cr)", "starting_structure": "a measured one from the Crystallography Open Database"}, "values": {"longitudinal_sound_speed_of_a_polycrystal_in_km/s": 5.39, "shear_sound_speed_of_a_polycrystal_in_km/s": 2.77, "Debye_mean_of_the_sound_speeds_in_km/s": 3.08, "highest_sound_speed_in_any_direction_in_km/s": 5.66, "lowest_sound_speed_in_any_direction_in_km/s": 2.29, "acoustic_impedance_of_a_polycrystal_in_MRayl": 22.0, "Debye_temperature_from_the_elastic_constants_in_K": 337, "least_lattice_thermal_conductivity_at_300_K_by_Cahill's_model_in_W/(m_K)": 0.75, "lattice_thermal_conductivity_at_300_K_by_Slack's_formula_in_W/(m_K)": 2.5}, "notes_on_the_results": {"notes": ["Sound, from the elastic constants by the DFT code's PBE+U: in a polycrystal 5.39 km/s lengthwise and 2.77 in shear, from a bulk modulus of 77.2 GPa, a shear modulus of 31.2 GPa and a density of 4.08 g/cm³. Its acoustic impedance is 22.0 MRayl.", "The three waves' speeds in km/s are 5.09, 3.14 and 3.14 along a. Over all directions they range from 2.29 to 5.66.", "Debye temperature: 337 K, from a mean speed of 3.08 km/s, which is over the single crystal's directions and weights the slowest waves most.", "Cahill's model gives 0.75 W/(m K) at 300 K for the conductivity that its lattice would have as a glass, which is roughly the least that it could have.", "Slack's formula gives 2.5 W/(m K) at 300 K, for 14 atoms in the primitive cell and a Grüneisen parameter of 1.92, which is only guessed from Poisson's ratio, 0.32. No scattering of phonons was calculated."]}, "run_times": {"this_calculation": ["PBE+U relaxation in a fixed cell for the elastic constants, 2 runs (14 atoms, 4×4×4 k-mesh, spin-polarised, 4 steps): 17 to 48 s each on 16 vCPUs.", "PBE+U relaxation in a fixed cell for the elastic constants (14 atoms, 4×4×4 k-mesh, spin-polarised, 1 step): 15 s on 4 vCPUs (Intel Xeon).", "Together these used 18 vCPU-minutes."]}}